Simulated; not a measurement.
{"formula": "MgMn2(PO4)2", "space_group": "Amm2", "property": "magnetic ordering temperature, exchange couplings and magnons", "method": {"name": "r²SCAN+U (U = 1.7 eV on Mn) fit to collinear orders' energies, with a classical Monte Carlo", "program": "The DFT code and UppASD 6.0.2", "known_error": "On oxides and fluorides with a U it was mostly too low, and came within a quarter of the measured ordering temperature for 7 of 9 in our first test but only 1 of 11 in a second, where it gave 0.1 to 2 times the measured one, and it was far too high for a ferromagnetic iodide."}, "notes": ["These values belong to the calculated collinear order, which may well not be the real one, and another order would have others.", "The couplings are from the energies of collinear orders, with the relaxed crystal held. 16 runs were made, in cells of up to 26 atoms. The k-meshes have 30 to 60 points.", "The Curie–Weiss temperature is much rougher than an ordering temperature, and can have the wrong sign where couplings compete.", "A coupling's neighbours are the number of such pairs that an atom of its first site has, on average.", "With the same couplings, quantum spins S would have mean-field and Curie–Weiss temperatures (S + 1)/S times as large as these classical ones.", "With a U the couplings and magnons may still be too strong. Classical spins order too low, which can hide that in the temperature.", "The remaining notes are on the crystal's structure and ground state.", "In our tests on oxides of divalent Mn or Ni, the gap in r²SCAN with a U was mostly too narrow, by up to 1.8 eV.", "r²SCAN+U can choose the wrong magnetic order, or give one to a crystal that really has none."], "caution": "Some of these results are doubtful; see the notes after them.", "structure": {"cell": {"a": 6.361, "b": 5.572, "c": 8.35}, "sites": [["Mg", "2a", 0, 0, 0], ["Mn", "4c", 0.268, 0, 0.3364], ["P", "2a", 0, 0, 0.6782], ["P", "2b", 0.5, 0, 0.9716], ["O", "4c", 0.1957, 0, 0.5775], ["O", "4c", 0.2977, 0, 0.0763], ["O", "4d", 0, 0.2204, 0.7988], ["O", "4e", 0.5, 0.227, 0.8671]], "relaxed_in": "r²SCAN+U (U = 1.7 eV on Mn)", "starting_structure": "a calculated one from the Materials Project"}, "values": {"neel_temperature_K": 16, "mean_field_temperature_K": 73, "curie_weiss_temperature_K": -83, "model_keeps_the_order": null, "magnon_bandwidth_meV": null, "mean_spins_with_what_they_induce_μB": {"Mn": 5.0}, "chief_couplings": [{"pair": "Mn–Mn", "distance_Å": 2.95, "neighbours": 1, "spins": "opposed", "J_meV": -15.6}, {"pair": "Mn–Mn", "distance_Å": 3.41, "neighbours": 1, "spins": "opposed", "J_meV": -0.8}, {"pair": "Mn–Mn", "distance_Å": 5.02, "neighbours": 4, "spins": "parallel", "J_meV": 0.08}, {"pair": "Mn–Mn", "distance_Å": 5.57, "neighbours": 2, "spins": "parallel", "J_meV": -0.8}, {"pair": "Mn–Mn", "distance_Å": 5.82, "neighbours": 4, "spins": "opposed", "J_meV": -0.4}, {"pair": "Mn–Mn", "distance_Å": 6.07, "neighbours": 4, "spins": "opposed", "J_meV": -0.43}, {"pair": "Mn–Mn", "distance_Å": 6.31, "neighbours": 2, "spins": "opposed", "J_meV": -0.27}]}, "ground_state": {"method": "r²SCAN+U", "program": "dft", "energy_above_hull_meV_per_atom": 80, "magnetic_order": "antiferromagnetic"}, "notes_on_the_results": {"notes": ["They are fitted to E = −Σ J e·e over pairs of unit vectors, so a positive J favours parallel spins. There are 7 couplings, out to 6.3 Å, which take in those of longer bonds. The fit misses the energies by 0.06 meV per spin, where those energies span 20 meV per spin.", "All of one atom's couplings add up to: Mn +18.8 meV. In such a sum each counts as positive where it favours this order. In the model, parallel spins lie 20 meV per spin above this order, with the structure held.", "Cooled in UppASD, the model ends in a spiral or canted state, 0.05 meV per spin below this order. That gain is 0.5% of the cooled state's energy. In that state the Mn–Mn pairs at 5.57 Å that are parallel in this order have a mean cosine of +0.31, and the Mn–Mn pairs at 6.31 Å that are opposed in this order have a mean cosine of −0.31. The gain is under twice what the fit misses its own energies by, so it doesn't show which state is really lower.", "In a classical Monte Carlo (UppASD) the cooled state orders at 16 K, against 73 K in mean field. That state isn't the collinear order that was calculated, but is nearly level with it and has no net moment either, so its temperatures are taken for the crystal's.", "The remaining notes are on the crystal's structure and ground state.", "Another structure of this formula, one from the Materials Project in space group P-1, lies 47 meV per atom below the crystal."]}, "run_times": {"this_property": ["r²SCAN+U single point, 14 runs (spin-polarised): from 18 s (13 atoms, 60 k-points) to 43 s (26 atoms, 36 k-points) on 4 vCPUs (Intel Xeon), summing to 6.8 min.", "r²SCAN+U single point, 2 runs (26 atoms, 36 k-points, spin-polarised): 6 to 16 s each on 16 vCPUs.", "UppASD, classical Heisenberg Monte Carlo temperature scan with the model's ground state (2 spins and 18 couplings per cell, supercells of some thousands of spins): 19 s on 16 vCPUs (AMD EPYC).", "Together these used 38 vCPU-minutes."]}}